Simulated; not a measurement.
{"formula": "MnTh6Cl15", "space_group": "Im-3m", "property": "band gap", "method": {"name": "HSE06, without phonons or spin–orbit coupling", "program": "dft", "known_error": "In our tests HSE06 closed several narrow gaps, of up to 0.3 eV, and an optical one of 0.75 eV. A zero can also be false where the real crystal has a lower symmetry."}, "notes": ["The calculation keeps the crystal's symmetry, so it could miss a gap that needs orbitals or charges to order, or atoms to pair."], "caution": "The crystal's structure or ground state is in some doubt; see the notes after the results.", "structure": {"cell": {"a": 11.059}, "sites": [["Mn", "2a", 0, 0, 0], ["Th", "12e", 0.2462, 0, 0], ["Cl", "6b", 0, 0.5, 0.5], ["Cl", "24h", 0, 0.2521, 0.2521]], "relaxed_in": "r²SCAN+rVV10", "starting_structure": "a guess, made by putting other elements into another crystal's structure, and relaxing or resizing it with learned potentials"}, "values": {"band_gap_eV": 0.0, "band_gap_with_spin_orbit_eV": null}, "ground_state": {"method": "r²SCAN+rVV10", "program": "dft", "energy_above_hull_meV_per_atom": 31, "band_gap_eV": 0.0, "band_gap_with_spin_orbit_eV": 0.0, "magnetic_order": "none"}, "notes_on_the_results": {"notes": ["HSE06 with spin–orbit coupling wasn't run, since so plain a metal would have no gap with it either.", "The remaining notes are on the crystal's structure and ground state.", "The ground state's Fermi level lies about 0.1 eV below a gap of about 0.9 eV, with 2 holes between them for every 22 atoms.", "Spin–orbit coupling takes the ground state's density of states at the Fermi level from 0.64 to 0.29 per eV per atom. So large a change may come from a sharp peak, and is then unreliable."]}, "run_times": {"this_property": ["HSE06 single point with band energies (22 atoms, 3×3×3 k-mesh, bands at 5 k-points): 1.7 min on 16 vCPUs (Intel Xeon).", "HSE06 single point (22 atoms, 3×3×3 k-mesh): 38 s on 16 vCPUs (Intel Xeon).", "Together these used 37 vCPU-minutes."]}}